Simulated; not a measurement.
{"formula": "CaIn2CrF6", "space_group": "Pmmn", "property": "altermagnetism and spin splitting", "method": {"name": "r²SCAN+U (U = 1 eV on Cr)", "program": "dft", "known_error": "Its classing of a given order agreed with a second analysis for all 137 antiferromagnets in our tests, so it is as sure as the calculated order and structure."}, "notes": ["These values belong to the calculated collinear order, which may well not be the real one, and another order would have others.", "The remaining notes are on the crystal's structure and ground state.", "In our tests on five chlorides and bromides, the gap in r²SCAN with a U was up to 1.5 eV too narrow. We have tested no fluoride, whose gap may be several eV too narrow.", "r²SCAN+U can choose the wrong magnetic order, or give one to a crystal that really has none."], "values": {"is_altermagnet": false, "largest_spin_moment_within_a_sphere_μB": 3.06}, "structure": {"origin_choice": 2, "cell": {"a": 5.843, "b": 9.351, "c": 6.121}, "sites": [["Ca", "2a", 0.25, 0.25, 0.2471], ["In", "4e", 0.25, 0.0211, 0.7175], ["Cr", "2b", 0.25, 0.75, 0.2397], ["F", "4e", 0.25, 0.0153, 0.3362], ["F", "4f", 0.5007, 0.25, 0.5365], ["F", "4f", 0.5104, 0.25, 0.9848]], "relaxed_in": "r²SCAN+U (U = 1 eV on Cr)", "starting_structure": "a calculated one from the Alexandria database"}, "ground_state": {"method": "r²SCAN+U", "program": "dft", "energy_above_hull_meV_per_atom": 123, "magnetic_order": "antiferromagnetic"}, "notes_on_the_results": {"notes": ["In the calculated order, spins are opposed in all of the Cr–Cr pairs at 5.84 Å and in all at 6.12 Å. The real crystal's pattern can be another.", "It isn't an altermagnet, since a translation takes one spin's atoms to the other's, which makes the two spins' bands the same at every k-point. None of the orders that were searched is one."]}}